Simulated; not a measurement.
{"formula": "Sc2Mg2PtAuZn2", "space_group": "P-4m2", "property": "electric field gradients and quadrupole couplings", "method": {"name": "r²SCAN", "program": "dft", "known_error": "These runs use's own PAW data, which differ from the ground state's."}, "notes": ["The gradients are for atoms at rest. Vzz is the tensor's principal value of largest size. A coupling is the size of eQVzz/h, for the isotope's tabulated quadrupole moment Q (Stone, IAEA, INDC(NDS)-0833, 2021). A site's number counts its element's sites in the structure's order.", "Spin–orbit coupling is left out, which can move the gradients at and beside Pt and Au. In our tests it moved some heavy elements' by next to nothing, and Bi's in Bi₂Se₃ by over half."], "caution": "Some of these results are doubtful; see the notes after them.", "structure": {"cell": {"a": 4.609, "c": 6.556}, "sites": [["Sc", "2g", 0, 0.5, 0.2425], ["Mg", "2g", 0, 0.5, 0.7535], ["Pt", "1a", 0, 0, 0], ["Au", "1c", 0.5, 0.5, 0.5], ["Zn", "1b", 0.5, 0.5, 0], ["Zn", "1d", 0, 0, 0.5]], "relaxed_in": "r²SCAN", "starting_structure": "a calculated one from the Open Quantum Materials Database"}, "values": {"sites": {"Sc": {"Vzz_1e21_V_per_m2": -0.7, "asymmetry": 0.83, "isotope": "45Sc", "quadrupole_coupling_size_MHz": 3.72, "highest_NQR_line_MHz": 0.739}, "Mg": {"Vzz_1e21_V_per_m2": -0.18, "asymmetry": 0.86, "isotope": "25Mg", "quadrupole_coupling_size_MHz": 0.85, "highest_NQR_line_MHz": 0.23}, "Pt": {"Vzz_1e21_V_per_m2": null}, "Au": {"Vzz_1e21_V_per_m2": -1.5, "asymmetry": 0.0, "Vzz_axis": "along c", "isotope": "197Au", "quadrupole_coupling_size_MHz": 19.9, "highest_NQR_line_MHz": 9.95}, "Zn1": {"Vzz_1e21_V_per_m2": 0.17, "asymmetry": 0.0, "isotope": "67Zn", "quadrupole_coupling_size_MHz": 0.502, "highest_NQR_line_MHz": 0.151}, "Zn2": {"Vzz_1e21_V_per_m2": -0.25, "asymmetry": 0.0, "isotope": "67Zn", "quadrupole_coupling_size_MHz": 0.731, "highest_NQR_line_MHz": 0.219}}}, "ground_state": {"method": "r²SCAN", "program": "dft", "energy_above_hull_meV_per_atom": 28, "magnetic_order": "none"}, "notes_on_the_results": {"notes": ["In 10²¹ V/m², Vzz comes out as +0.38 (asymmetry 0.00) at Pt. That isn't given as a value, since it changes much with the k-points.", "By Löwdin's projections in the DFT code, Au's d orbitals hold 9.68 electrons, and dxy + dx²−y² − (dxz + dyz)/2 − dz² is 0.00, with z along the axis of Vzz. These counts move charge from anions to cations, so they compare only between sites with like neighbours, and to about 0.03 electron. A positive imbalance makes Vzz more positive, but uneven p orbitals, which aren't counted, often outweigh it.", "The gradient at Au is less sure than the known error says. Those of linear gold(I) were 11 to 38% too small, and those of square-planar gold(III) up to 1.9 mm/s off, most of all where the measured one is near zero.", "At Sc, Mg, Zn1 and Zn2, a coarser mesh of k-points may change the gradient by up to a quarter, or by 0.04 × 10²¹ V/m² where it is small.", "Where the asymmetry is near 1, Vzz's sign and axis say little."]}, "run_times": {"this_property": ["r²SCAN single point with electric field gradients (8 atoms, 2,916 k-points): 1.9 min on 4 vCPUs (Intel Xeon).", "r²SCAN single point with electric field gradients on a coarser k-mesh as a check (8 atoms, 1,372 k-points): 30 s on 4 vCPUs (Intel Xeon).", "r²SCAN single point (8 atoms, 640 k-points): 32 s on 4 vCPUs (AMD EPYC).", "Together these used 12 vCPU-minutes."]}}